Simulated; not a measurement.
{"step": "TaH(NH2)Cp2* → TaHCp2* + NH2*", "abbreviations": {"Cp": "cyclopentadienyl, C5H5"}, "face": "ε-TaN(10-11)", "about": "Part of a network of reactions for the thermal atomic layer deposition of TaN on itself. The slab was cut from the crystal at rev-vdW-DF2's lattice (a = 5.210, c = 2.913 Å), and is 9.2 Å thick, with its lowest 58% of atoms held and N outermost. In rev-vdW-DF2 it had the lowest surface energy of 12 endings with the film's own formula, of 4 low-index faces that aren't polar, each in its smallest cell. In rev-vdW-DF2's tests of this slab with Cl, CO and an adatom, a finer k-mesh than the energies' moved an energy of adsorption by up to 0.02 eV (0.7%), a wider cell (where the site was the same) by 0.006 eV (0.3%), and more held layers by 0.03 eV (1.1%), where the percentages are of those energies' mean size. Vibrations are taken on a rigid slab, so by the reduced mass the stretch of a bond to one of its N, other than H's, can be a quarter or more too low. The film is taken to be this form of the crystal, though it may grow in another, or be amorphous.", "method": "Plane-wave PAW DFT in our DFT code. rev-vdW-DF2 made the structures and vibrations, from starts that learned potentials proposed, and r²SCAN+rVV10, optB88-vdW and RPBE are single points on those structures. optB88-vdW is close kin to rev-vdW-DF2, so their agreement shows little, and RPBE has no dispersion, so it binds large fragments too weakly. A star marks what is adsorbed. Each fragment is alone in its cell on a clean face, where a film that grows is crowded and rough. Energies are electronic, with no zero-point energy unless they say so. The slab is Ta84N84, with its lowest 98 atoms held, in a cell of 1.96 nm² by 27.5 Å, with a dipole correction. Its k-mesh is 2×2 shifted for structures and 2×2 shifted for energies, which are extrapolated from a Gaussian smearing of 0.2 eV. Each energy had a search for lower electronic states. rev-vdW-DF2's also tested for a magnet, and the other methods have spin only where it found one. Wavenumbers are with the slab held still, so by the reduced mass the stretch of a bond to one of its atoms is too low, by up to about half where that atom is much the lighter. Reactants and products are each at their lowest found, and apart, from runs that aren't among those timed here. Atoms count as bonded within 1.22 times the sum of their covalent radii plus 0.1 Å, and hollows of different stacking aren't told apart.", "search": "The learned potential PET-MAD began 18 scans and 40 guesses with the bonds half made, and refined the lowest, which it also tried at 24 other places. Another learned potential climbed from 32 copies of the lowest tops. DFT tried 3 of the lowest paths, and a lower one may exist. Moves between sites and conformers are taken to be faster than the step. One calculator jumped between all these structures, which is the likely cause of any warning on its trajectory's energy.", "known_errors": ["Against 15 barriers of small molecules on Ru, Rh, Ir and NiAl, derived from measurements (three are those of functionals that match molecular beams, one of them RPBE), the mean absolute error was 0.41 eV (46% of the mean size) in rev-vdW-DF2, 0.50 (55%) in r²SCAN+rVV10, 0.35 (39%) in optB88-vdW and 0.16 (18%) in RPBE. On average rev-vdW-DF2 put the 7 from the gas 0.56 eV (77%) too low, the 5 splittings on the surface 0.29 eV (31%) too low and the 3 recombinations 0.28 eV (22%) too high. In rev-vdW-DF2, 29 differences between them of over 0.2 eV (0.87 on average) were 58% off, and 86% had the right sign. So rev-vdW-DF2 missed our pass mark (0.2 eV and 25%, with differences under 50% off and 85% right in sign). RPBE met it. Trends between faces are barely tested. No measured case had a halogen, a precursor or a large ligand, or was on Mo or a silicide.", "In all 26 whole reactions that were checked against tabulated enthalpies (of metal halides, carbonyls and RuO₄), all four methods put the way from the gaseous precursor to the film too far uphill, by a mean 1.6 to 1.9 eV a molecule (47% to 57% of the mean size). Their spread doesn't show this error, and how it's shared among the steps is unknown.", "A random 162 steps were searched again on PET-MAD alone, about three times as hard and from another seed. In rev-vdW-DF2 its top was over 0.1 eV lower (about 14% of a typical barrier) in 24, and that much higher in 11. Only 10 of the lower ones were converged saddles that lead to the products, and those were at most 0.5 eV lower.", "As a test of the program alone, VASP made r²SCAN+rVV10 single points on the same structures for 1099 steps of smaller fragments without spin. Its barriers differed from our DFT code's by a mean 0.004 eV (0.6% of their mean size), and by at most 0.03."], "outcome": "The top is a saddle that was converged on DFT's forces, with a negative curvature along its mode. DFT relaxations from its two sides gave the structures before and after it. Those could stop at 0.05 eV/Å, so either may be a shelf and no true minimum.", "top_above_the_reactants_eV": {"rev-vdW-DF2": 1.08, "r²SCAN+rVV10": 1.19, "optB88-vdW": 0.91, "RPBE": 0.51, "range": "0.68 eV, 74% of their mean size (0.28 eV without RPBE)"}, "reaction_energy_eV": {"rev-vdW-DF2": -1.23, "r²SCAN+rVV10": -1.34, "optB88-vdW": -1.27, "RPBE": -1.4, "range": "0.17 eV, 13% of their mean size (0.11 eV without RPBE)", "signs": "agree"}, "rates": {"about": "By transition-state theory, at kT/h over the highest in free energy of the top and the two sides, with no tunnelling, diffusion or count of equivalent paths. Where two fragments meet, a constant is per site, and is to be multiplied by both coverages. The adsorbate's atoms vibrate harmonically on a rigid slab, with imaginary modes and those under 50 cm⁻¹ raised to that, which understates the entropy of what is loosely bound.", "°C": [200, 300, 400], "forward": {"rev-vdW-DF2_zero_point_change_to_the_top_eV": -0.04, "rev-vdW-DF2_prefactor_over_the_top_at_300_°C_per_s": "4.7e+13", "log10_rate_constant_per_s": {"rev-vdW-DF2": [2.5, 4.5, 6.0], "r²SCAN+rVV10": [1.3, 3.5, 5.1], "optB88-vdW": [4.3, 6.0, 7.2], "RPBE": [8.6, 9.5, 10.2], "range": [7.3, 6.0, 5.1], "range_without_RPBE": [3.0, 2.5, 2.1]}}, "backward": {"rev-vdW-DF2_zero_point_change_to_the_top_eV": -0.02, "rev-vdW-DF2_prefactor_over_the_top_at_300_°C_per_s": "1.8e+13", "log10_rate_constant_per_s": {"rev-vdW-DF2": [-11.2, -6.9, -3.8], "r²SCAN+rVV10": [-13.6, -8.8, -5.5], "optB88-vdW": [-9.9, -5.8, -2.9], "RPBE": [-6.9, -3.3, -0.8], "range": [6.7, 5.5, 4.7], "range_without_RPBE": [3.7, 3.0, 2.6]}}}, "in_rev-vdW-DF2": {"apart": {"TaH(NH2)Cp2*": "Ta to 2 N and 4 Ta; C to 1 Ta (×3); C to 2 Ta; H to 2 Ta; N to 2 Ta", "TaHCp2*": "Ta to 2 N and 4 Ta; C to 1 Ta (×2); C to 2 Ta; C to 3 Ta; H to 1 Ta (×2)", "NH2*": "N to 2 Ta"}, "along_the_path": {"before": {"eV_against_the_top_on_the_structures_mesh": -0.92, "parting_Ta1–N23_Å": 2.22, "bonded": "Ta to 1 N and 2 Ta; C to 2 Ta; H to 1 Ta; C to 1 Ta; H to 2 Ta; N to 1 Ta"}, "top": {"eV_against_the_top_on_the_structures_mesh": 0.0, "parting_Ta1–N23_Å": 3.44, "bonded": "Ta to 1 N and 2 Ta; C to 2 Ta; H to 1 Ta; C to 1 Ta; H to 2 Ta; N to 1 Ta"}, "after": {"eV_against_the_top_on_the_structures_mesh": -0.31, "parting_Ta1–N23_Å": 4.14, "bonded": "Ta to 1 N and 2 Ta; C to 2 Ta; H to 1 Ta; C to 1 Ta; H to 2 Ta; N to 2 Ta"}}, "at_the_top": {"bonds_to_the_slab_Å": {"Ta1–N(s)": [2.04], "Ta1–Ta(s)": [2.93, 3.14], "C2–Ta(s)": [2.38, 2.69], "H3–Ta(s)": [2.21], "C10–Ta(s)": [2.46], "H22–Ta(s)": [1.96, 2.25], "N23–Ta(s)": [2.06]}, "own_bonds_Å": {"Ta1–C4": 2.35, "C2–C4": 1.53, "Ta1–C6": 2.31, "C4–C6": 1.48, "C6–C8": 1.44, "C2–C10": 1.49, "C8–C10": 1.38, "Ta1–C12": 2.47, "Ta1–C14": 2.47, "C12–C14": 1.43, "Ta1–C16": 2.44, "C14–C16": 1.42, "Ta1–C18": 2.41, "C16–C18": 1.43, "Ta1–C20": 2.42, "C12–C20": 1.43, "C18–C20": 1.42, "Ta1–H22": 1.91}, "bader_charge_e": -0.92, "bader_charges_e": {"Ta1": 1.59, "C2": -0.36, "C4": -0.21, "C6": -0.25, "C8": -0.03, "C10": -0.21, "C12": -0.23, "C14": -0.14, "C16": -0.12, "C18": -0.15, "C20": -0.16, "N23": -1.24}, "work_function_eV": {"clean": 4.27, "with_it": 3.59}, "d_band_centre_of_the_bonded_atoms_when_clean_eV": 0.88, "largest_move_of_a_slab_atom_Å": 0.17, "wavenumbers_cm-1": "153i 50 62 76 109 128 136 144 171 189 227 231 248 283 293 307 316 517 527 536 559 577 582 585 600 609 656 708 750 767 777 782 798 802 817 831 847 865 876 888 898 968 988 1002 1010 1044 1049 1057 1071 1103 1106 1215 1240 1241 1273 1306 1330 1342 1366 1404 1417 1440 1486 2578 2986 3041 3049 3058 3097 3132 3135 3144 3156 3361 3470", "structure_Å": "Ta1 0.00 0.00 1.58; C2 2.87 1.89 1.32; H3 3.36 2.87 1.63; C4 1.64 1.57 2.18; H5 1.19 2.42 2.71; C6 1.91 0.28 2.85; H7 1.61 0.04 3.87; C8 3.21 -0.17 2.43; H9 3.68 -1.09 2.77; C10 3.81 0.76 1.60; H11 4.88 0.84 1.44; C12 -2.40 0.22 2.11; H13 -3.29 0.30 1.47; C14 -1.73 1.28 2.80; H15 -1.87 2.34 2.63; C16 -0.86 0.68 3.75; H17 -0.21 1.23 4.43; C18 -0.99 -0.73 3.66; H19 -0.45 -1.46 4.25; C20 -1.93 -1.03 2.63; H21 -2.29 -2.01 2.34; H22 -0.69 1.34 0.42; N23 0.83 -3.31 1.21; H24 1.57 -3.44 1.91; H25 -0.02 -3.78 1.52; Ta(s) 0.04 0.67 -1.27; Ta(s) 0.95 -2.16 -0.49; N(s) 1.40 -0.23 0.11; Ta(s) 3.25 0.17 -0.72; Ta(s) 3.00 3.45 -0.47; Ta(s) -2.69 1.68 -0.55"}}, "notes": ["Whatever has over nine atoms other than H is in a wider cell than the rest. Each energy is taken against its own cell's clean slab."], "doubts": ["Some of these results are doubtful; see the notes after them."], "notes_on_the_results": {"doubts": ["TaH(NH2)Cp2* has a ring that lies on the slab, and holds its Ta by only one carbon, so it's well on the way to splitting.", "TaHCp2* has a ring that lies on the slab, and holds its Ta by only one carbon, so it's well on the way to splitting."]}, "run_times": ["a search for a fragment's poses with the learned potential PET-MAD (193 atoms): 4,004 s on 16 vCPUs (Intel Xeon).", "a search for a step's saddles with the learned potential PET-MAD (193 atoms): 4,569 s on 16 vCPUs (Intel Xeon).", "a run of our DFT code that needed more memory, 8 runs (168 to 193 atoms): 312 to 1,721 s each on 16 vCPUs (AMD EPYC, Intel Xeon).", "a run of our DFT code that needed more memory, 6 runs (193 atoms): 982 to 7,204 s each on 32 vCPUs (AMD EPYC, Intel Xeon).", "rev-vdW-DF2 search for a saddle and its ends in our DFT code, with the learned potential PET-MAD choosing the steps (193 atoms): 4,649 s on 60 vCPUs (AMD EPYC).", "rev-vdW-DF2 relaxation of a slab in our DFT code (168 atoms): 202 s on 16 vCPUs (Intel Xeon).", "rev-vdW-DF2 single point on a slab in our DFT code, with a search for lower electronic states, 2 runs (168 to 193 atoms): 577 to 890 s each on 32 vCPUs (AMD EPYC).", "r²SCAN+rVV10 single point on a slab in our DFT code, with a search for lower electronic states, 2 runs (168 to 193 atoms): 665 to 1,000 s each on 16 vCPUs (Intel Xeon).", "optB88-vdW single point on a slab in our DFT code, with a search for lower electronic states, 2 runs (168 to 193 atoms): 168 to 496 s each on 16 vCPUs (AMD EPYC, Intel Xeon).", "RPBE single point on a slab in our DFT code, with a search for lower electronic states, 2 runs (168 to 193 atoms): 221 to 431 s each on 16 vCPUs (AMD EPYC, Intel Xeon).", "rev-vdW-DF2 single point on a slab in our DFT code, with a search for lower electronic states (168 atoms): 192 s on 16 vCPUs (AMD EPYC).", "searches for saddles and their ends with a learned potential, and not DFT (193 atoms): 31 s on one shared H100.", "rev-vdW-DF2 force constants of an adsorbate by finite differences in our DFT code, 5 runs (193 atoms): 2,302 to 6,898 s each on 60 vCPUs (AMD EPYC, Intel Xeon)."]}